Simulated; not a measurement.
{"formula": "Ca2RhCuIn", "space_group": "Imm2", "property": "surface energy and work function", "of": {"face": "(0 1 1)", "terminations": ["Ca, with Rh at 0.10 Å beneath it as cut", "Ca, with Cu at 0.14 Å beneath it as cut"]}, "method": {"name": "r²SCAN on a slab", "program": "dft", "known_error": "In our r²SCAN tests, work functions were 0.2 eV too low on average and up to 0.7 (37 faces of 16 crystals), and five elements' mean surface energies within 21% of measurement; compounds' are untested."}, "notes": ["The surface stress is rough: in our test on one face of a metal, it went from 0.8 to 1.9 N/m with the mesh and the thickness.", "The cut breaks 13.0 Ca–Ca (3.55 to 3.69 Å), 8.7 Ca–Cu (3.11 Å), 8.7 Ca–In (3.31 to 3.38 Å), 8.7 Ca–Rh (3.09 Å) and 4.3 Rh–Cu (2.56 Å) bonds per nm², for the two new faces together.", "The slab's two sides differ, so its energy and stress are their means, and any pair of numbers is in the order of the terminations.", "The slab is bare and stoichiometric. A learned potential (PET-OMat) chose its cut and starting positions, from which r²SCAN relaxed it, with its middle held. A reconstruction may have been missed, and no other thickness was tried."], "structure": {"cell": {"a": 4.376, "b": 8.879, "c": 5.675}, "sites": [["Ca", "4d", 0, 0.3, 0], ["Rh", "2a", 0, 0, 0.2782], ["Cu", "2a", 0, 0, 0.7299], ["In", "2b", 0, 0.5, 0.5069]], "relaxed_in": "r²SCAN", "starting_structure": "a calculated one from the Open Quantum Materials Database", "slab": {"atoms": 15, "thickness_A": 14.3, "surface_cell": {"a": 4.38, "b": 5.71, "gamma": 67.4}}}, "values": {"mean_surface_energy_J_per_m2": 0.95, "work_function_eV": [3.07, 2.93], "mean_tensile_surface_stress_averaged_over_directions_N_per_m": 0.6, "outer_atoms_move_out_from_slab_middle_A": [{"Ca": 0.16}, {"Ca": -0.02}]}, "ground_state": {"method": "r²SCAN", "program": "dft", "energy_above_hull_meV_per_atom": 16, "magnetic_order": "none"}, "notes_on_the_results": {"notes": ["Another cut of this face gives 0.9 J/m², as the mean of its two sides."]}, "run_times": {"this_property": ["The learned potential PET-OMat, first guess at the structure, which DFT may not use (5 atoms): 7 s on 4 vCPUs (Intel Xeon).", "The learned potential PET-OMat, screening and relaxations of candidate slabs, 3 runs (at most 112 atoms): from 27 s (1 face) to 1.9 min (13 faces) on 16 vCPUs (Intel Xeon), summing to 3.0 min.", "r²SCAN relaxation in a fixed cell, 5 runs (cell with vacuum): from 53 s (40 atoms, 28 k-points, 4 steps) to 1.9 min (15 atoms, 81 k-points, 5 steps) on 16 vCPUs, summing to 5.6 min.", "r²SCAN single point, 7 runs: from 26 s (20 atoms, 130 k-points, cell with vacuum) to 95 s (40 atoms, 60 k-points, cell with vacuum) on 16 vCPUs, summing to 6.7 min.", "r²SCAN single point, 2 runs (5 atoms): 62 s (1,700 k-points) and 2.8 min (1,950 k-points) on 4 vCPUs (Intel Xeon).", "Together these used 4.3 vCPU-hours.", "These runs were for 5 cuts of its faces together."]}}